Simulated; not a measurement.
{"formula": "Tl2ZrI4Br2", "space_group": "C2/m", "property": "effective masses", "method": {"name": "r²SCAN+rVV10 without spin–orbit coupling or phonons, as the bare bands' conductivity masses, averaged over each edge's carriers at 300 K", "program": "The DFT code and BoltzTraP2 26.3.1", "known_error": "In our tests against HSE06 with spin–orbit coupling, r²SCAN's mean masses were 8% off for the electrons of 12 semiconductors and 13% off for the holes of nine, which were mostly too light."}, "notes": ["A carrier's mass is the harmonic mean over directions.", "The distance to the next band is the least at one k-point, among the states within 0.1 eV of the edge.", "Spin–orbit coupling on its heavy atoms can change the masses markedly.", "Coordinates of k are in the reciprocal axes of the conventional cell.", "The remaining notes are on the crystal's structure and ground state.", "The gap of a halide in r²SCAN+rVV10 is typically 25 to 35% too narrow, by our tests.", "With spin–orbit coupling a gap in r²SCAN+rVV10 is usually too narrow, so it needn't be nearer the real one than the gap without."], "structure": {"cell": {"a": 13.064, "b": 8.004, "c": 8.041, "beta": 128.29}, "sites": [["Tl", "4i", 0.2462, 0, 0.7563], ["Zr", "2a", 0, 0, 0], ["I", "8j", 0.0422, 0.2516, 0.2907], ["Br", "4i", 0.2474, 0, 0.1778]], "relaxed_in": "r²SCAN+rVV10", "starting_structure": "a calculated one from the Alexandria database"}, "values": {"electron_mass_mₑ": 1.2, "electron_masses_by_direction_mₑ": {"along b": 0.7, "at 19° from c": 1.2, "at 19° from the normal to the bc plane": 6.5}, "electron_density_of_states_mass_mₑ": 1.7, "effective_density_of_conduction_states_at_300_K_per_cm3": 5.5e+19, "conduction_bottom_at": "Γ", "distance_to_the_next_conduction_band_eV": 0.23, "hole_mass_mₑ": 1.0, "hole_masses_by_direction_mₑ": {"along b": 0.52, "along c": 1.0, "normal to the bc plane": 8.5}, "hole_density_of_states_mass_mₑ": 2.0, "effective_density_of_valence_states_at_300_K_per_cm3": 7e+19, "valence_top_at": "near k = (0.24, 0, 0)", "distance_to_the_next_valence_band_eV": 0.1}, "ground_state": {"method": "r²SCAN+rVV10", "program": "dft", "energy_above_hull_meV_per_atom": 15, "magnetic_order": "none"}, "notes_on_the_results": {"notes": ["The valence band comes within 0.02 eV of its top at Γ too."]}, "run_times": {"this_property": ["r²SCAN+rVV10 single point with band energies, 6 runs (9 atoms, 3×3×3 k-mesh): from 11 s (bands at 109 k-points) to 46 s (bands at 256 k-points) on 16 vCPUs, summing to 2.6 min.", "r²SCAN+rVV10 single point with band energies (9 atoms, 3×3×3 k-mesh, bands at 1 k-point): 9 s on 4 vCPUs (Intel Xeon).", "BoltzTraP2, band interpolation and Boltzmann transport (9 atoms, 8 bands, 662 irreducible k-points): 21 s on 4 vCPUs (Intel Xeon).", "Together these used 44 vCPU-minutes."]}}